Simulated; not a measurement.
{"formula": "Mg6RhAg", "space_group": "I4/mmm", "property": "orbital make-up of the electronic states", "method": {"name": "r²SCAN, with Löwdin's projections of the states", "program": "our DFT code", "known_error": "In our tests on 61 crystals, our DFT code and VASP agreed within 0.05 eV on a centre and 1 point on a share nine times in ten, but another choice of orbitals often changes a share by 10 to 60% of itself, and typically moves a centre by 0.1 eV, or by 0.3 for an early metal's d and 0.7 for a metal's p."}, "notes": ["Our DFT code projects the states on free atoms' orbitals, made orthogonal by Löwdin's method, and our own script averages over energy, so counts and shares are approximate.", "A shell's centre is the mean energy of the middle 80% of its filled states, over all its element's atoms, and its marks are the means around their 10% and 90% points. Its count includes its share of the bonds, so a formally empty shell has one too.", "Energies are from the Fermi level, and states are counted down to −12 eV. A shell may have gaps between its marks, so its centre is a mean and needn't be a level. Weight in a distant band can pull a mark far out, and the centre too.", "Densities of states are of both spins, and are converged to about 5%, except beside narrow peaks and in dips. Those at the Fermi level are averaged over about 0.1 eV, so beside a steep edge they take in its tail."], "caution": "Some of these results are doubtful; see the notes after them.", "values": {"filled_shells": {"Rh 4d": {"electrons_per_atom": 9.0, "centre_eV": -2.02, "lower_mark_eV": -3.1, "upper_mark_eV": -1.0}, "Ag 4d": {"electrons_per_atom": 9.9, "centre_eV": -5.62, "lower_mark_eV": -5.9, "upper_mark_eV": -4.9}}, "states_at_the_fermi_level_per_eV_per_atom": 0.32, "mean_states_per_eV_per_atom_in_ranges_from_the_fermi_level": {"−1.5 to 0 eV": 0.45, "−0.3 to 0 eV": 0.35, "0 to 0.3 eV": 0.32, "0 to 1.5 eV": 0.31}, "shares_at_the_fermi_level_percent": {"Rh 4d": 17, "Ag 4d": 1, "the rest": 82}, "states_at_the_fermi_level_per_eV_per_atom_of_its_element": {"Rh 4d": 0.43, "Ag 4d": 0.035}}, "structure": {"cell": {"a": 4.598, "c": 14.49}, "sites": [["Mg", "4e", 0, 0, 0.2428], ["Mg", "8g", 0, 0.5, 0.1044], ["Rh", "2a", 0, 0, 0], ["Ag", "2b", 0, 0, 0.5]], "relaxed_in": "r²SCAN", "starting_structure": "a calculated one from the Alexandria database"}, "ground_state": {"method": "r²SCAN", "program": "our DFT code", "energy_above_hull_meV_per_atom": 40, "magnetic_order": "none"}, "notes_on_the_results": {"notes": ["Within 1.5 eV of the Fermi level the density of states, per eV and atom and averaged over about 0.1 eV, is highest (0.66) at the lower end of that range. Within 1.5 eV of the Fermi level it is lowest (0.26) at +0.65 eV.", "The rest of the states lies in shells that aren't named, such as most elements' outer s, or in no orbital, as between the atoms. At the Fermi level it is so large that the named shells are a poor description. Most metals' empty p shells aren't projected on, so their neighbours' counts and shares take in part of that weight."]}, "run_times": {"this_property": ["Our DFT code, r²SCAN single point with density of states (8 atoms, 8×8×8 k-mesh, 15×15×15 k-mesh for the density of states): 11 s on 16 vCPUs (AMD EPYC)."]}}